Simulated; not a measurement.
{"formula": "Ta2VMn3", "space_group": "P4/mmm", "property": "relaxed structure and formation energy", "method": {"name": "r²SCAN", "program": "our DFT code", "known_error": "On alloys and other crystals with few anions or none in our tests, it missed measured formation enthalpies by 0.05 eV per atom and volumes by 1.5% on average. Its competing phases and elements may have used any of our builds. Put on one zero, their energies agreed within 0.13 meV per atom in nine of ten, but about one magnetic run in fifty ended in another state."}, "notes": ["A learned potential took the relaxation's first steps, and DFT finished it. No distortion of lower symmetry was looked for, except any that an order of spins or orbitals brings, so the crystal may be unstable against one.", "The values with spin–orbit coupling rest on a further run, with no atom moved. All the others leave it out. In our tests on six compounds, our DFT code and VASP differed by 0.01 eV per atom on average in the coupling's effect on the formation energy.", "The hull is built from a list of measured and predicted phases of these elements, in the same method. Most of those were relaxed by a learned potential and then loosely by DFT, which in a few left the potential's cell as it was.", "In our tests the cohesive energies of 22 transition metals missed by 0.4 eV per atom on average, and a compound carries its elements' errors in proportion.", "The states at the Fermi level are averaged over about 0.1 eV.", "A label such as Mn1 counts that element's sites, in the structure's order.", "The formation energy is relative to bcc Ta, bcc V and antiferromagnetic δ-Mn (lower in r²SCAN than its usual form).", "Our list of phases has no other structure of this formula, so none was compared."], "structure": {"cell": {"a": 2.989, "c": 8.956}, "sites": [["Ta", "2g", 0, 0, 0.3285], ["V", "1a", 0, 0, 0], ["Mn", "1d", 0.5, 0.5, 0.5], ["Mn", "2h", 0.5, 0.5, 0.1562]], "relaxed_in": "r²SCAN", "before_relaxation": {"source": "a calculated one from the Alexandria database", "space_group": "P4/mmm", "cell": {"a": 3.007, "c": 9.008}, "sites": [["Ta", "2g", 0, 0, 0.3284], ["V", "1a", 0, 0, 0], ["Mn", "1d", 0.5, 0.5, 0.5], ["Mn", "2h", 0.5, 0.5, 0.1562]]}}, "values": {"formation_energy_eV_per_atom": -0.094, "energy_above_hull_meV_per_atom": 68, "cohesive_energy_eV_per_atom": 5.14, "band_gap_eV": 0.0, "states_at_fermi_level_per_eV_per_atom": 0.24, "unenhanced_sommerfeld_coefficient_mJ_per_K2_per_mol_of_atoms": 0.56, "density_g_per_cm3": 11.99, "volume_Å3_per_atom": 13.33, "magnetic_order": "none", "formation_energy_with_spin_orbit_eV_per_atom": -0.106, "band_gap_with_spin_orbit_eV": 0.0, "states_at_fermi_level_with_spin_orbit_per_eV_per_atom": 0.24, "dimensions_of_bonding": 3, "is_polar": false, "nearest_neighbours_Å": {"V–Mn": 2.53, "Ta–Mn": 2.61}, "neighbours": {"Ta": "8 Mn (4 at 2.61 and 4 at 2.62 Å), 1 V at 2.94 Å and 5 Ta (4 at 2.99 and 1 at 3.07 Å)", "V": "8 Mn at 2.53 Å, 2 Ta at 2.94 Å and 4 V at 2.99 Å", "Mn1": "8 Ta at 2.61 Å and 6 Mn (4 at 2.99 and 2 at 3.08 Å)", "Mn2": "4 V at 2.53 Å, 4 Ta at 2.62 Å and 6 Mn (1 at 2.80, 4 at 2.99 and 1 at 3.08 Å)"}, "lowest_mixture_of_other_formulas": [{"formula": "TaMn", "space_group": "Pm-3m", "share_of_atoms": 0.667, "formation_energy_eV_per_atom": -0.131, "structure_is_by_analogy": true}, {"formula": "VMn", "space_group": "Pm-3m", "share_of_atoms": 0.333, "formation_energy_eV_per_atom": -0.224, "structure_is_from": "the Materials Project"}], "energy_above_that_mixture_meV_per_atom": 68}, "notes_on_the_results": {"notes": ["This is the lowest state found from 16 collinear starts. With the two compared states relaxed and with the full k-points, the best magnetic state is ferrimagnetic, with moments of up to 2.4 μB, and lies 8.2 meV per magnetic atom higher. The atoms that count as magnetic here are all of the V and 2/3 of the Mn.", "Its electrons could fill whole bands, but these overlap the next by at least 1.44 eV."]}, "run_times": {"relaxation_and_ground_state": ["The learned potential PET-OMat, first guess at the structure, which DFT may not use (6 atoms): 12 s on 4 vCPUs (AMD EPYC).", "Our DFT code, r²SCAN single point, 6 runs (spin-polarised): from 53 s (12 atoms, 200 k-points, light settings) to 3.3 min (6 atoms, 392 k-points, light settings) on 4 vCPUs (AMD EPYC), summing to 12 min.", "Our DFT code, r²SCAN relaxation, 4 runs (6 atoms, spin-polarised): from 10 s (486 k-points, 6 steps) to 18 s (392 k-points, 13 steps) on 16 vCPUs (AMD EPYC), summing to 56 s.", "Our DFT code, r²SCAN single point, 27 runs: from 6 s (6 atoms, 400 k-points, light settings) to 38 s (12 atoms, 216 k-points, spin-polarised, light settings) on 4 vCPUs (AMD EPYC), summing to 8.9 min.", "Our DFT code, r²SCAN single point with band energies (6 atoms, 486 k-points, bands at 247 k-points): 15 s on 4 vCPUs (AMD EPYC).", "Our DFT code, r²SCAN single point with density of states (6 atoms, 288 k-points, 2,304-point k-mesh for the density of states): 14 s on 4 vCPUs (AMD EPYC).", "Our DFT code, r²SCAN+SOC single point with density of states (6 atoms, 288 k-points, 2,304-point k-mesh for the density of states): 16 s on 16 vCPUs (AMD EPYC).", "Together these used 1.8 vCPU-hours."]}}